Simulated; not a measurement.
{"formula": "Li2RaMnV2O8", "space_group": "P-3", "property": "band gap", "method": {"name": "HSE06, without phonons or spin–orbit coupling, but for the values that name the coupling", "program": "dft", "known_error": "In our tests on 44 magnetic insulators of 3d metals, HSE06 missed the measured gap, mostly an edge of absorption, by 0.7 eV on average, and was usually too wide."}, "notes": ["Whether the gap is direct is judged in the zone of the magnetic cell, which is twice as large as the crystal's primitive cell and folds its bands.", "Excitations within a partly filled d shell can absorb light far below this gap.", "That is with the moments along c, and is only an estimate, since a magnet's band edges may be other states in the two methods.", "The remaining notes are on the crystal's structure and ground state.", "Nearly all the compounds of Ra from which the hull is built are copies of like elements' compounds, so a missing competing phase is likelier than usual.", "r²SCAN+U can choose the wrong magnetic order, or give one to a crystal that really has none."], "caution": "The crystal's structure or ground state is in some doubt; see the notes after the results.", "structure": {"cell": {"a": 5.295, "c": 7.346}, "sites": [["Li", "2d", "1/3", "2/3", 0.2618], ["Ra", "1a", 0, 0, 0], ["Mn", "1b", 0, 0, 0.5], ["V", "2d", "1/3", "2/3", 0.7483], ["O", "2d", "1/3", "2/3", 0.9793], ["O", "6g", 0.0351, 0.3426, 0.6809]], "relaxed_in": "r²SCAN+U (U = 1.7 eV on Mn and 1 eV on V)", "starting_structure": "a guess, made by putting other elements into another crystal's structure, with its cell estimated from like compounds, by learned potentials and a fit to DFT's volumes"}, "values": {"band_gap_eV": 3.82, "gap_type": "direct", "least_direct_gap_eV": 3.82, "band_gap_with_spin_orbit_eV": 3.82, "sizes_of_the_largest_moments_within_atomic_spheres_μB": {"Mn": 4.26}}, "ground_state": {"method": "r²SCAN+U", "program": "dft", "energy_above_hull_meV_per_atom": 1, "band_gap_eV": 2.78, "band_gap_with_spin_orbit_eV": 2.78, "magnetic_order": "antiferromagnetic", "kind_of_order_is_decided_in_this_method": false}, "notes_on_the_results": {"notes": ["Spin–orbit coupling doesn't change the gap in r²SCAN+U on this structure, and so is taken not to change HSE06's.", "The remaining notes are on the crystal's structure and ground state.", "The magnetic order is undecided, since the lowest states are too close to rank with confidence.", "The gap depends on the order: in r²SCAN+U and on the same k-points, another state, with a net moment of 5.0 μB per formula unit, has a gap that is 0.13 eV narrower."]}, "run_times": {"this_property": ["HSE06 single point with band energies (28 atoms, 12 k-points, bands at 5 k-points, spin-polarised): 60 s on 32 vCPUs (Intel Xeon)."]}}